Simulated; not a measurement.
{"formula": "Cs4GeSiS6", "space_group": "Cm", "property": "band gap", "method": {"name": "HSE06, without phonons or spin–orbit coupling, but for the values that name the coupling", "program": "dft", "known_error": "In our tests on 150 semiconductors to which it gave 1 to 4 eV, HSE06 missed the measured gap by 0.3 eV on average, and was up to about 1 eV too narrow in ionic ones."}, "notes": ["Coordinates of k are in the reciprocal axes of the conventional cell."], "values": {"band_gap_eV": 3.67, "gap_type": "indirect", "valence_top_at": "Γ", "conduction_bottom_at": "zone-boundary point k = (1, 0, −0.5)", "least_direct_gap_eV": 3.71, "least_direct_gap_at": "zone-boundary point k = (1, 0, −0.5)", "band_gap_with_spin_orbit_eV": 3.67}, "structure": {"cell": {"a": 13.625, "b": 7.14, "c": 9.872, "beta": 124.65}, "sites": [["Cs", "2a", 0, 0, 0], ["Cs", "2a", 0.1582, 0, 0.7144], ["Cs", "2a", 0.3754, 0, 0.5399], ["Cs", "2a", 0.7778, 0, 0.1707], ["Ge", "2a", 0.6909, 0, 0.536], ["Si", "2a", 0.4634, 0, 0.1798], ["S", "2a", 0.2945, 0, 0.1338], ["S", "2a", 0.4687, 0, 0.9739], ["S", "2a", 0.6854, 0, 0.7499], ["S", "2a", 0.8651, 0, 0.5794], ["S", "4b", 0.0721, 0.2699, 0.3511]], "relaxed_in": "r²SCAN+rVV10", "starting_structure": "a calculated one from the Open Quantum Materials Database"}, "ground_state": {"method": "r²SCAN+rVV10", "program": "dft", "energy_above_hull_meV_per_atom": 1, "band_gap_eV": 2.94, "magnetic_order": "none"}, "notes_on_the_results": {"notes": ["Spin–orbit coupling doesn't change the gap in r²SCAN on this structure, and so is taken not to change HSE06's.", "The remaining notes are on the crystal's structure and ground state.", "The crystal's relaxation began in space group P1 with 12 atoms in the primitive cell, and ended within 0.03 Å of the higher symmetry of space group Cm."]}, "run_times": {"this_property": ["HSE06 single point with band energies (12 atoms, 36 k-points, bands at 7 k-points): 36 s on 32 vCPUs (Intel Xeon).", "r²SCAN single point (12 atoms, 36 k-points): 30 s on 4 vCPUs (Intel Xeon).", "r²SCAN single point (12 atoms, 120 k-points): 8 s on 16 vCPUs (AMD EPYC).", "r²SCAN single point with band energies, 2 runs (12 atoms, 36 k-points): 12 s (bands at 45 k-points) and 14 s (bands at 105 k-points) on 16 vCPUs (AMD EPYC).", "r²SCAN single point with band energies (12 atoms, 36 k-points, bands at 15 k-points): 35 s on 4 vCPUs (Intel Xeon).", "r²SCAN+SOC single point with band energies (12 atoms, 36 k-points, with a search for the band edges over many further k-points): 46 s on 16 vCPUs (AMD EPYC).", "Together these used 45 vCPU-minutes.", "Of these, the runs added for a study of the band edges with spin–orbit coupling (methods run: r²SCAN, r²SCAN+SOC) used 26 vCPU-minutes.", "A calculation may also rest on runs that weren't added for it."]}}